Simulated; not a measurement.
{"material": "an amorphous solid of 40.0% P₂O₅, 20.0% Al₂O₃, 35.0% Na₂O, 5.0% K₂O by moles", "nominal_atomic_percent": {"Al": 8.0, "K": 2.0, "Na": 14.0, "O": 60.0, "P": 16.0}, "how_its_cells_were_made": "The learned potential PET-MAD-S 1.6 cooled 6 melts of about 100 atoms (starting temperature 3300 to 4100 K) at 73 to 91 K/ps, with its pressure corrected to DFT's, to 45% of their starting temperature, and then to 300 K in a few ps. VASP, in r²SCAN+rVV10 without spin, then relaxed each glass's atoms and volume at 0 K. Springs kept the hot anions from pairing. So fast a quench leaves more disorder than a real glass has, and the composition may really crystallise or unmix.", "cell": "Number 5 of 6. One cell's values scatter about the glass's.", "atoms_in_the_cell": {"Al": 8, "K": 2, "Na": 14, "O": 60, "P": 16}, "structure": {"method": "A learned potential's quench, last relaxed in r²SCAN+rVV10 by our DFT code.", "cubic_cell_side_angstrom": 10.995, "positions_angstrom": {"Al": [[6.88, 10.72, 6.7], [3.96, 6.58, 2.44], [10.82, 3.31, 5.97], [2.57, 1.26, 3.46], [2.96, 9.83, 9.69], [5.32, 2.17, 6.7], [5.99, 1.14, 1.15], [6.73, 3.25, 4.58]], "K": [[4.06, 9.39, 5.46], [7.92, 4.59, 8.1]], "Na": [[0.08, 9.07, 6.76], [1.06, 5.61, 8.52], [6.57, 8.74, 2.27], [9.5, 8.56, 3.4], [9.11, 2.43, 0.06], [3.23, 5.23, 5.63], [3.21, 2.79, 8.99], [1.13, 3.69, 0.31], [1.12, 7.47, 0.58], [6.45, 8.07, 8.89], [6.77, 5.21, 1.32], [8.5, 10.62, 10.48], [9.62, 5.11, 2.78], [0.49, 10.25, 1.49]], "O": [[5.4, 1.97, 8.47], [5.32, 5.91, 5.34], [10.9, 5.62, 0.85], [2.35, 2.92, 4.44], [5.66, 2.82, 1.54], [9.6, 2.64, 7.05], [10.62, 0.53, 10.72], [5.7, 6.64, 2.96], [9.65, 0.65, 3.08], [6.34, 0.93, 10.49], [0.83, 8.21, 2.73], [2.94, 9.74, 0.51], [2.65, 6.69, 3.65], [2.86, 6.76, 7.38], [3.49, 6.51, 0.73], [4.1, 4.65, 2.44], [2.97, 10.6, 2.86], [10.84, 6.83, 6.96], [1.16, 2.2, 6.56], [0.27, 6.48, 4.42], [3.6, 2.69, 6.65], [4.36, 6.8, 9.4], [1.64, 8.49, 5.14], [4.19, 8.51, 2.31], [9.14, 8.58, 5.66], [2.81, 4.85, 9.97], [9.74, 4.9, 5.57], [8.63, 4.57, 0.46], [1.18, 2.12, 9.56], [7.47, 8.59, 10.93], [3.92, 8.96, 8.31], [5.27, 4.96, 10.72], [7.41, 7.2, 4.64], [10.56, 0.59, 8.19], [6.51, 3.3, 6.26], [6.73, 9.06, 6.19], [10.53, 2.58, 4.39], [9.16, 6.8, 10.43], [4.13, 0.21, 9.62], [7.73, 1.95, 3.94], [1.0, 4.74, 6.19], [3.42, 2.21, 2.2], [8.37, 7.2, 1.84], [8.46, 1.68, 9.05], [5.1, 2.9, 3.94], [2.13, 8.02, 9.53], [8.51, 0.39, 6.85], [7.61, 10.36, 3.67], [7.14, 4.84, 3.85], [10.29, 4.72, 9.57], [7.65, 0.91, 1.68], [9.86, 8.89, 0.69], [5.63, 0.64, 6.0], [1.47, 10.62, 9.22], [6.34, 10.58, 8.45], [10.32, 2.87, 1.93], [2.75, 0.73, 5.22], [7.72, 7.04, 7.21], [0.94, 1.15, 2.82], [5.08, 10.69, 1.57]], "P": [[9.78, 5.35, 10.84], [3.78, 9.87, 1.8], [8.06, 0.69, 3.16], [4.53, 3.21, 2.54], [9.21, 1.38, 7.8], [5.54, 0.64, 9.22], [7.84, 7.96, 6.05], [3.98, 5.65, 10.52], [6.32, 6.11, 4.27], [8.71, 7.91, 0.53], [1.42, 7.59, 3.97], [10.92, 5.84, 5.87], [3.24, 7.58, 8.55], [2.45, 2.15, 5.77], [0.5, 0.78, 9.52], [10.64, 1.94, 3.04]]}}, "density": {"method": "The volume that VASP's r²SCAN+rVV10 gave after the learned potential's quench.", "known_error": "It was 4% from the measured density (root mean square) in 45 oxide glasses and dense films.", "g_per_cm3": 2.59}, "thermal_conductivity": {"method": "Calculated by the harmonic theory of Allen and Feldman, in r²SCAN+rVV10 without spin, by our plane-wave PAW DFT code. That relaxed the cell's atoms again at its volume, to 0.003 eV/Å, and found its force constants by perturbation theory, at 500 eV and Γ. They were interpolated to 4×4×4 wavevectors, with the long-ranged forces of the Born charges. A mode's diffusivity sums its couplings to the others by the heat flux, and we gave that sum's delta function a Gaussian's standard deviation of 1.2 meV, which is four spacings of the lower half of the modes. The modes have Bose–Einstein statistics, and the structure is frozen at every temperature. Anharmonicity, the long free paths of sound waves, any electrons' heat and a film's interfaces are left out.", "known_error": "It usually reads low, and it failed its check on films. For about 55 bulk oxide glasses at room temperature, it gave a median 0.8 of the measured value, and 0.65 to 1.1 for eight in ten. About a quarter of those were measured as diffusivities, which we multiplied by our own heat capacities. For 19 oxide and nitride films the median was 0.8 too, but that range was 0.5 to 1.6, and it predicted the changes between one laboratory's films no better than assuming none. In–Zn and In–Ga–Zn oxides read 0.45 to 0.75, and no oxide of Hf or Zr could be checked. Other temperatures are nearly unchecked, and the cold values can be much lower still, as Si₃N₄'s was at 100 K.", "at_300_k_w_per_m_k": 0.657, "along_x_y_and_z_at_300_k_w_per_m_k": [0.656, 0.72, 0.594], "by_temperature_w_per_m_k": {"100 K": 0.406, "150 K": 0.513, "200 K": 0.579, "250 K": 0.624, "300 K": 0.657, "400 K": 0.702, "500 K": 0.73, "600 K": 0.749}}, "dielectric_response": {"method": "Perturbation theory in r²SCAN+rVV10 by our DFT code, on a shifted 2×2×2 mesh, with the ions' part from the harmonic modes at Γ. One soft mode can dominate that part in a cell.", "known_error": "These weren't themselves checked against measurements. In 356 oxide cells both constants were a median 2% above those of a method in VASP, whose static constant erred by about 25% against measured oxides. That one was 1.6 to 1.8 times too high for five of nine films with much La or Zr, and only 0.4 to 0.6 of the four highest measured constants, those of Nb₂O₅, SrTa₂O₆, LaLuO₃ and a bismuth borate.", "electronic_dielectric_constant": 2.27, "static_dielectric_constant": 6.19, "mean_born_charges_e": {"Al": 2.78, "K": 1.21, "Na": 1.09, "O": -1.53, "P": 3.22}}, "run_times": ["r²SCAN+rVV10 relaxation, perturbation theory with a field and Allen–Feldman sums in our DFT code (100 atoms): 574 s on 16 vCPUs (AMD EPYC)."]}